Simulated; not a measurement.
{"formula": "RbScGeSe3", "space_group": "P2_1/m", "property": "refractive index and optical absorption", "method": {"name": "r²SCAN+rVV10 by independent particles, moved to HSE06's gap, without excitons, local fields, phonons or spin–orbit coupling", "program": "dft", "known_error": "In our tests on 54 crystals with direct gaps over 1.2 eV, it missed the refractive index measured below the gap by 3% on average, while Abbe numbers were about a quarter too high, and absorption near the edge was often only half the measured."}, "notes": ["The onsets share the error of HSE06's gap. In our tests on 150 semiconductors to which it gave 1 to 4 eV, HSE06 missed the measured gap by 0.3 eV on average, and was up to about 1 eV too narrow in ionic ones.", "The remaining notes are on the crystal's structure and ground state.", "The gap in r²SCAN+rVV10 is typically 20 to 30% too narrow, by our tests."], "structure": {"cell": {"a": 8.657, "b": 3.894, "c": 10.788, "beta": 111.7}, "sites": [["Rb", "2e", 0.2246, 0.25, 0.2715], ["Sc", "2e", 0.6282, 0.25, 0.1537], ["Ge", "2e", 0.1284, 0.25, 0.5581], ["Se", "2e", 0.1309, 0.25, 0.7846], ["Se", "2e", 0.6013, 0.25, 0.8998], ["Se", "2e", 0.6635, 0.25, 0.4185]], "relaxed_in": "r²SCAN+rVV10", "starting_structure": "a calculated one from the Open Quantum Materials Database"}, "values": {"refractive_index_at_long_wavelengths": 2.73, "electronic_permittivity": 7.46, "refractive_index_at_589_nm": 3.41, "refractive_index_at_589_nm_by_polarisation": {"at 31° from a": 2.63, "at 53° from c": 2.94, "along b": 4.4}, "birefringence_at_long_wavelengths": 0.561, "birefringence_at_589_nm": 1.773, "abbe_number": null, "onset_of_direct_absorption_at_1_per_μm_eV": 1.67, "onset_above_band_gap_eV": 0.12, "onset_of_direct_absorption_at_10_per_μm_eV": 2.23, "direct_absorption_at_589_nm_per_μm": 5.5, "efficiency_of_an_ideal_solar_cell_0.5_μm_thick_by_direct_absorption_percent": 27.0}, "ground_state": {"method": "r²SCAN+rVV10", "program": "dft", "energy_above_hull_meV_per_atom": 5, "magnetic_order": "none"}, "notes_on_the_results": {"notes": ["Every transition is moved up by 0.32 eV, which makes the least direct gap 1.59 eV, as in HSE06. The band gap in HSE06 is 1.55 eV, and without phonons nothing is absorbed between the two.", "The transition across r²SCAN+rVV10's least direct gap, at Γ, is weak: its Kane energy 2|p|²/m is 0.49 eV, as a mean over polarisations. The first transition at that point whose mean Kane energy is 1 eV or more lies 0.86 eV higher.", "Some polarisation reaches 1 per μm at 1.60 eV, and at 2.31 eV all of them do, a spread of 0.71 eV. The first polarisation lies at 34° from a and the last at 15° from c, 86° apart.", "Up to 9 eV, the mean ε₂, smoothed by 0.1 eV, has peaks of 6.8 at 2.4 eV, 8.1 at 3.4 eV, 7.6 at 4.2 eV and 9.0 at 5.4 eV.", "Light of 589 nm lies above the direct gap, so the index there is the real part of a complex one, which we haven't tested and which can change fast with the wavelength. The mean index doesn't rise from 656 nm to 486, where it is 3.22 and 2.79, so it has no Abbe number.", "Sunlight (AM1.5G) offers 27.3 mA/cm² above the band gap of 1.55 eV, of which a film 500 nm thick on a mirror, with no reflection at its front, absorbs 23.5. With only the radiative loss of a perfect absorber with that gap, a film's efficiency would be 27.0%."]}, "run_times": {"this_property": ["HSE06 single point with band energies (12 atoms, 48 k-points, bands at 4 k-points): 20 s on 16 vCPUs (AMD EPYC).", "r²SCAN+rVV10 single point with independent-particle optics (12 atoms, 48 k-points, 153 bands, k·p interpolation between the k-points): 64 s on 4 vCPUs (Intel Xeon).", "r²SCAN+rVV10 single point with independent-particle optics (12 atoms, 48 k-points, 1 k-point for the optics, 29 empty bands): 31 s on 4 vCPUs (Intel Xeon).", "Together these used 12 vCPU-minutes."]}}